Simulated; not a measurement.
{"formula": "Ca2FeO4", "space_group": "I4_1/acd", "property": "orbital make-up of the electronic states", "method": {"name": "r²SCAN+U (U = 2.5 eV on Fe), with Löwdin's projections of the states", "program": "our DFT code", "known_error": "In our tests on eleven compounds of Cr to Ni, VASP's U, which acts on other orbitals than our DFT code's, gave the d states 1 to 9 points more of the valence edge, in one made the lowest empty state another band's, and moved the d states' centre up by up to 0.4 eV and the anion's p down by up to 0.6 in the five where those were compared, while another choice of orbitals often changes a share by 10 to 60% of itself."}, "notes": ["Our DFT code projects the states on free atoms' orbitals, made orthogonal by Löwdin's method, and our own script averages over energy, so counts and shares are approximate.", "A shell's centre is the mean energy of the middle 80% of its filled states, over all its element's atoms, and its marks are the means around their 10% and 90% points. Its count includes its share of the bonds, so a formally empty shell has one too.", "What a shell has below the lowest energy that is counted, as in the 2s bands of N, O and F, is left out, so its count can be short.", "Energies are from the Fermi level, and states are counted down to −12 eV. A shell may have gaps between its marks, so its centre is a mean and needn't be a level. Weight in a distant band can pull a mark far out, and the centre too.", "The U lowers the filled states of the shell that it acts on and raises the empty ones, so these figures depend on its size.", "Densities of states are of both spins, and are converged to about 5%, except beside narrow peaks and in dips. Those at the Fermi level are averaged over about 0.1 eV, so beside a steep edge they take in its tail.", "The rest of the states lies in shells that aren't named, such as most elements' outer s, or in no orbital, as between the atoms. Most metals' empty p shells aren't projected on, so their neighbours' counts and shares take in part of that weight.", "The empty d shell of Ca is projected on for the shares, and not for the counts.", "The d shell of Ca is wide enough to take in part of the neighbours' states, so its weight at the Fermi level can be too high.", "The remaining notes are on the crystal's structure and ground state.", "r²SCAN+U can choose the wrong magnetic order, or give one to a crystal that really has none."], "caution": "The crystal's structure or ground state is in some doubt; see the notes after the results.", "structure": {"origin_choice": 2, "cell": {"a": 5.283, "c": 23.832}, "sites": [["Ca", "16d", 0, 0.25, 0.0521], ["Fe", "8a", 0, 0.25, 0.375], ["O", "16d", 0, 0.25, 0.2933], ["O", "16f", 0.2203, 0.4703, 0.125]], "relaxed_in": "r²SCAN+U (U = 2.5 eV on Fe)", "starting_structure": "a calculated one from the Alexandria database"}, "values": {"filled_shells": {"Fe 3d": {"electrons_per_atom": 5.6, "centre_eV": -6.4, "lower_mark_eV": -8.0, "upper_mark_eV": -2.8}, "O 2p": {"electrons_per_atom": 5.2, "centre_eV": -3.0, "lower_mark_eV": -5.9, "upper_mark_eV": -1.4}}, "states_at_the_fermi_level_per_eV_per_atom": 0.096, "mean_states_per_eV_per_atom_in_ranges_from_the_fermi_level": {"−1.5 to 0 eV": 0.27, "−0.3 to 0 eV": 0.079, "0 to 0.3 eV": 0.11, "0 to 1.5 eV": 0.17}, "shares_at_the_fermi_level_percent": {"O 2p": 68, "Fe 3d": 24, "Ca 3d": 3, "the rest": 5}, "states_at_the_fermi_level_per_eV_per_atom_of_its_element": {"Ca 3d": 0.01, "Fe 3d": 0.16, "O 2p": 0.11}}, "ground_state": {"method": "r²SCAN+U", "program": "our DFT code", "energy_above_hull_meV_per_atom": 5, "magnetic_order": "ferromagnetic", "kind_of_order_is_decided_in_this_method": false}, "notes_on_the_results": {"notes": ["Within 1.5 eV of the Fermi level the density of states, per eV and atom and averaged over about 0.1 eV, is highest (1.06) at −1.45 eV. Within 1.5 eV of the Fermi level it is lowest (0.070) at −0.85 eV.", "The remaining notes are on the crystal's structure and ground state.", "The magnetic order is undecided, since the lowest states are too close to rank with confidence.", "The gap depends on the order: in r²SCAN+U and on the same k-points, another state, with opposed spins and no net moment, has a gap of 0.31 eV.", "The Fe ions lie on a symmetry axis and, by a rough count from the net moment, may have their d level partly filled, and no run started from a Jahn–Teller distortion that alternates from ion to ion. So r²SCAN+U could have missed a gap that needs such a distortion, or an order of the orbitals or charges.", "The electrons with a U may settle in several states, and this is the lowest that a search found in this cell.", "The crystal comes out as a metal with its U, which suits insulators: a U favours moments, and an order of charges or orbitals that would open a gap can be missed."]}, "run_times": {"this_property": ["Our DFT code, r²SCAN+U single point with density of states, 2 runs (28 atoms, 7×7×7 k-mesh, 13×13×13 k-mesh for the density of states, spin-polarised): 1.7 to 4.1 min each on 16 vCPUs.", "Of these, the runs added for the analysis of the shells (methods run: r²SCAN+U) used 65 vCPU-minutes.", "Of these, the runs added for the analysis of the Fermi level (methods run: r²SCAN+U) used 27 vCPU-minutes.", "A calculation may also rest on runs that weren't added for it."]}}